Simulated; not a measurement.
{"step": "cyclo[CH(SiI3)CHCHCHCH]* → cyclo[CH(SiI2)CHCHCHCH]* + I*", "face": "ZrSi₂(021)", "about": "Part of a network of reactions for the thermal atomic layer deposition of ZrSi2 on itself. The slab was cut from the crystal at rev-vdW-DF2's lattice (a = 3.698, b = 14.789, c = 3.674 Å), and is 8.9 Å thick, with its lowest 56% of atoms held and Si outermost. In rev-vdW-DF2 it had the lowest surface energy, by only 2.8%, of 36 endings of 9 low-index faces that aren't polar, each in its smallest cell, at chemical potentials midway between those of the film's equilibria with its two neighbouring solids. In rev-vdW-DF2's tests of this slab with Cl, CO and an adatom, a finer k-mesh than the energies' moved an energy of adsorption by up to 0.02 eV (1.3%), a wider cell (where the site was the same) by 0.03 eV (2.3%), and more held layers by 0.10 eV (7.1%), where the percentages are of those energies' mean size. By rev-vdW-DF2's static energies this ending would take up more Si even at the film's Si-poor limit, so a lone fragment here binds to a face that would probably be partly covered.", "method": "Plane-wave PAW DFT in our DFT code. rev-vdW-DF2 made the structures and vibrations, from starts that learned potentials proposed, and r²SCAN+rVV10, optB88-vdW and RPBE are single points on those structures. optB88-vdW is close kin to rev-vdW-DF2, so their agreement shows little, and RPBE has no dispersion, so it binds large fragments too weakly. A star marks what is adsorbed. Each fragment is alone in its cell on a clean face, where a film that grows is crowded and rough. Energies are electronic, with no zero-point energy unless they say so. The slab is Zr18Si36, with its lowest 30 atoms held, in a cell of 0.92 nm² by 27.5 Å, with a dipole correction. Its k-mesh is 2×2 shifted for structures and 3×3 for energies, which are extrapolated from a Gaussian smearing of 0.2 eV. Each energy had a search for lower electronic states. rev-vdW-DF2's also tested for a magnet, and the other methods have spin only where it found one. Wavenumbers are with the slab held still, so by the reduced mass the stretch of a bond to one of its atoms is too low, by up to about half where that atom is much the lighter. Reactants and products are each at their lowest found, and apart, from runs that aren't among those timed here. For a metal complex that any cycle doses, a whole silane, H2, O2, O3 and N2O, that is only among the forms in which it lands from the gas. Free molecules and solids were relaxed in rev-vdW-DF2 too, in cells and meshes of their own, and each method has one cutoff for them and the slab. Atoms count as bonded within 1.22 times the sum of their covalent radii plus 0.1 Å, and hollows of different stacking aren't told apart.", "search": "The learned potential PET-MAD began 18 scans and 40 guesses with the bonds half made, and refined the lowest, which it also tried at 24 other places. Another learned potential climbed from 32 copies of the lowest tops. DFT tried 3 of the lowest paths, and a lower one may exist. Moves between sites and conformers are taken to be faster than the step. One calculator jumped between all these structures, which is the likely cause of any warning on its trajectory's energy.", "known_errors": ["Against 15 barriers of small molecules on Ru, Rh, Ir and NiAl, derived from measurements (three are those of functionals that match molecular beams, one of them RPBE), the mean absolute error was 0.41 eV (46% of the mean size) in rev-vdW-DF2, 0.50 (55%) in r²SCAN+rVV10, 0.35 (39%) in optB88-vdW and 0.16 (18%) in RPBE. On average rev-vdW-DF2 put the 7 from the gas 0.56 eV (77%) too low, the 5 splittings on the surface 0.29 eV (31%) too low and the 3 recombinations 0.28 eV (22%) too high. In rev-vdW-DF2, 29 differences between them of over 0.2 eV (0.87 on average) were 58% off, and 86% had the right sign. So rev-vdW-DF2 missed our pass mark (0.2 eV and 25%, with differences under 50% off and 85% right in sign). RPBE met it. Trends between faces are barely tested. No measured case had a halogen, a precursor or a large ligand, or was on Mo or a silicide.", "A random 162 steps were searched again on PET-MAD alone, about three times as hard and from another seed. In rev-vdW-DF2 its top was over 0.1 eV lower (about 14% of a typical barrier) in 24, and that much higher in 11. Only 10 of the lower ones were converged saddles that lead to the products, and those were at most 0.5 eV lower.", "As a test of the program alone, VASP made r²SCAN+rVV10 single points on the same structures for 1099 steps of smaller fragments without spin. Its barriers differed from our DFT code's by a mean 0.004 eV (0.6% of their mean size), and by at most 0.03."], "outcome": "The top is a saddle that was converged on DFT's forces, with a negative curvature along its mode. DFT relaxations from its two sides gave the structures before and after it. Those could stop at 0.05 eV/Å, so either may be a shelf and no true minimum.", "top_above_the_reactants_eV": {"rev-vdW-DF2": 0.55, "r²SCAN+rVV10": 0.66, "optB88-vdW": 0.58, "RPBE": 0.62, "range": "0.11 eV, 18% of their mean size (0.11 eV without RPBE)"}, "top_above_the_free_molecule_eV": {"rev-vdW-DF2": -1.15, "r²SCAN+rVV10": -1.21, "optB88-vdW": -1.17, "RPBE": 0.67, "range": "1.88 eV, 179% of their mean size (0.06 eV without RPBE)", "signs": "differ, but only by RPBE's"}, "reaction_energy_eV": {"rev-vdW-DF2": -1.1, "r²SCAN+rVV10": -1.03, "optB88-vdW": -0.97, "RPBE": -0.55, "range": "0.55 eV, 60% of their mean size (0.13 eV without RPBE)", "signs": "agree"}, "rates": {"about": "By transition-state theory, at kT/h over the highest in free energy of the top and the two sides, with no tunnelling, diffusion or count of equivalent paths. Where two fragments meet, a constant is per site, and is to be multiplied by both coverages. The adsorbate's atoms vibrate harmonically on a rigid slab, with imaginary modes and those under 50 cm⁻¹ raised to that, which understates the entropy of what is loosely bound.", "°C": [200, 300, 400], "forward": {"rev-vdW-DF2_zero_point_change_to_the_top_eV": -0.01, "rev-vdW-DF2_prefactor_over_the_top_at_300_°C_per_s": "4.3e+12", "log10_rate_constant_per_s": {"rev-vdW-DF2": [6.9, 7.9, 8.6], "r²SCAN+rVV10": [5.7, 6.9, 7.8], "optB88-vdW": [6.5, 7.6, 8.4], "RPBE": [6.1, 7.3, 8.1], "range": [1.2, 1.0, 0.8], "range_without_RPBE": [1.2, 1.0, 0.8]}}, "backward": {"rev-vdW-DF2_zero_point_change_to_the_top_eV": -0.01, "rev-vdW-DF2_prefactor_over_the_top_at_300_°C_per_s": "2.4e+12", "log10_rate_constant_per_s": {"rev-vdW-DF2": [-5.1, -2.0, 0.1], "r²SCAN+rVV10": [-5.6, -2.5, -0.3], "optB88-vdW": [-4.1, -1.2, 0.8], "RPBE": [0.0, 2.2, 3.7], "range": [5.6, 4.7, 4.0], "range_without_RPBE": [1.5, 1.3, 1.1]}}, "from_the_gas": {"about": "Of an ideal gas that is trapped at every collision, and then either leaves or takes this step, on 15 sites a nm².", "collisions_per_site_and_s_at_10_Pa": [3700.0, 3400.0, 3100.0], "log10_chance_per_collision": {"rev-vdW-DF2": [0.0, 0.0, 0.0], "r²SCAN+rVV10": [0.0, 0.0, 0.0], "optB88-vdW": [0.0, 0.0, 0.0], "RPBE": [-14.6, -13.3, -12.3], "range": [14.6, 13.3, 12.3], "range_without_RPBE": [0.0, 0.0, 0.0]}}}, "in_rev-vdW-DF2": {"apart": {"cyclo[CH(SiI3)CHCHCHCH]*": "C to 1 Si (×2)", "I*": "I to 1 Si and 1 Zr", "cyclo[CH(SiI2)CHCHCHCH]*": "I to 1 Zr; Si to 1 Si; C to 1 Si; C to 1 Zr (×3)"}, "along_the_path": {"before": {"eV_against_the_top_on_the_structures_mesh": -0.28, "parting_Si2–I4_Å": 2.47, "bonded": "C to 1 Si (×2)"}, "top": {"eV_against_the_top_on_the_structures_mesh": 0.0, "parting_Si2–I4_Å": 2.75, "bonded": "I to 1 Si and 1 Zr; C to 1 Si (×2)"}, "after": {"eV_against_the_top_on_the_structures_mesh": -0.24, "parting_Si2–I4_Å": 3.54, "bonded": "I to 1 Si; I to 1 Si and 1 Zr; C to 1 Si (×2)"}}, "at_the_top": {"bonds_to_the_slab_Å": {"I4–Si(s)": [2.74], "I4–Zr(s)": [3.5], "C7–Si(s)": [2.03], "C13–Si(s)": [1.96]}, "own_bonds_Å": {"I1–Si2": 2.48, "Si2–I3": 2.48, "Si2–I4": 2.75, "Si2–C5": 1.91, "C5–C7": 1.54, "C7–C9": 1.49, "C9–C11": 1.36, "C5–C13": 1.56, "C11–C13": 1.5}, "bader_charge_e": -1.31, "bader_charges_e": {"I1": -0.42, "Si2": 1.55, "I3": -0.41, "I4": -0.32, "C5": -0.62, "C7": -0.48, "C9": -0.07, "C11": -0.08, "C13": -0.56}, "work_function_eV": {"clean": 4.95, "with_it": 4.37}, "d_band_centre_of_the_bonded_atoms_when_clean_eV": 1.31, "largest_move_of_a_slab_atom_Å": 0.32, "wavenumbers_cm-1": "34i 15 18 23 42 44 60 68 91 126 133 184 219 272 311 349 385 492 616 688 724 746 767 866 878 898 974 985 1010 1058 1087 1091 1138 1198 1237 1311 1525 2679 2930 2949 3090 3112", "structure_Å": "I1 0.00 0.00 3.88; Si2 -2.40 -0.01 3.24; I3 -3.91 -0.57 5.12; I4 -3.08 2.29 1.88; C5 -2.63 -1.17 1.74; H6 -2.04 -0.57 1.00; C7 -2.11 -2.62 1.85; H8 -1.33 -2.78 2.61; C9 -3.35 -3.41 2.06; H10 -3.35 -4.46 2.38; C11 -4.47 -2.69 1.80; H12 -5.49 -3.05 1.88; C13 -4.15 -1.28 1.39; H14 -4.78 -0.53 1.88; Zr(s) -4.58 3.40 -1.08; Si(s) -2.24 1.85 -0.69; Si(s) -1.27 -3.29 0.12; Si(s) -4.32 -1.25 -0.56"}}, "notes": ["cyclo[CH(SiI3)CHCHCHCH]* is taken as it lands from the gas, with no full bond from its Si to the slab. A form with one may be much lower, and may be the one in which it lands on another face."], "run_times": ["a search for a fragment's poses with the learned potential PET-MAD (68 atoms): 666 s on 16 vCPUs (AMD EPYC).", "a search for a step's saddles with the learned potential PET-MAD (68 atoms): 611 s on 16 vCPUs (Intel Xeon).", "rev-vdW-DF2 search for a saddle and its ends in our DFT code, with the learned potential PET-MAD choosing the steps, 2 runs (68 atoms): 238 to 1,239 s each on 16 vCPUs (AMD EPYC, Intel Xeon).", "rev-vdW-DF2 relaxation of a slab in our DFT code (54 atoms): 18 s on 16 vCPUs (AMD EPYC).", "rev-vdW-DF2 single point on a slab in our DFT code, with a search for lower electronic states, 3 runs (54 to 68 atoms): 10 to 330 s each on 16 vCPUs (AMD EPYC, Intel Xeon).", "r²SCAN+rVV10 single point on a slab in our DFT code, with a search for lower electronic states, 2 runs (54 to 68 atoms): 64 to 227 s each on 16 vCPUs (AMD EPYC, Intel Xeon).", "optB88-vdW single point on a slab in our DFT code, with a search for lower electronic states, 2 runs (54 to 68 atoms): 49 to 75 s each on 16 vCPUs (Intel Xeon).", "RPBE single point on a slab in our DFT code, with a search for lower electronic states, 2 runs (54 to 68 atoms): 42 to 63 s each on 16 vCPUs (Intel Xeon).", "searches for saddles and their ends with a learned potential, and not DFT (68 atoms): 17 s on one shared H100.", "rev-vdW-DF2 force constants of an adsorbate by finite differences in our DFT code, 3 runs (68 atoms): 384 to 684 s each on 16 vCPUs (AMD EPYC, Intel Xeon)."]}